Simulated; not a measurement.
{"step": "CH2C(O)O* + O* → CHC(O)O* + OH*", "face": "Rh(100)", "about": "Part of a network of reactions for the thermal atomic layer deposition of Rh on itself. The slab was cut from the crystal at rev-vdW-DF2's lattice (a = 3.811 Å), and is 7.6 Å thick, with its lowest 60% of atoms held. In rev-vdW-DF2 its surface energy is 14% above that of the lowest face that was tried, (111). In rev-vdW-DF2's tests of this slab with Cl, CO and an adatom, a finer k-mesh than the energies' moved an energy of adsorption by up to 0.01 eV (0.6%), a wider cell (where the site was the same) by 0.007 eV (0.4%), and more held layers by 0.02 eV (1.1%), where the percentages are of those energies' mean size.", "method": "Plane-wave PAW DFT in our DFT code. rev-vdW-DF2 made the structures and vibrations, from starts that learned potentials proposed, and r²SCAN+rVV10, optB88-vdW and RPBE are single points on those structures. optB88-vdW is close kin to rev-vdW-DF2, so their agreement shows little, and RPBE has no dispersion, so it binds large fragments too weakly. A star marks what is adsorbed. Each fragment is alone in its cell on a clean face, where a film that grows is crowded and rough. Energies are electronic, with no zero-point energy unless they say so. The slab is Rh80, with its lowest 48 atoms held, in a cell of 1.16 nm² by 25 Å, with a dipole correction. Its k-mesh is 2×2 shifted for structures and 3×3 for energies, which are extrapolated from a Gaussian smearing of 0.2 eV. Each energy had a search for lower electronic states. rev-vdW-DF2's also tested for a magnet, and the other methods have spin only where it found one. Wavenumbers are with the slab held still, so by the reduced mass the stretch of a bond to one of its atoms is too low, by up to about half where that atom is much the lighter. Reactants and products are each at their lowest found, and apart, from runs that aren't among those timed here. Atoms count as bonded within 1.22 times the sum of their covalent radii plus 0.1 Å, and hollows of different stacking aren't told apart.", "search": "The learned potential PET-MAD began 18 scans and 40 guesses with the bonds half made, and refined the lowest, which it also tried at 24 other places. Another learned potential climbed from 32 copies of the lowest tops. DFT tried 2 of the lowest paths, and a lower one may exist. Moves between sites and conformers are taken to be faster than the step. One calculator jumped between all these structures, which is the likely cause of any warning on its trajectory's energy.", "known_errors": ["Against 15 barriers of small molecules on Ru, Rh, Ir and NiAl, derived from measurements (three are those of functionals that match molecular beams, one of them RPBE), the mean absolute error was 0.41 eV (46% of the mean size) in rev-vdW-DF2, 0.50 (55%) in r²SCAN+rVV10, 0.35 (39%) in optB88-vdW and 0.16 (18%) in RPBE. On average rev-vdW-DF2 put the 7 from the gas 0.56 eV (77%) too low, the 5 splittings on the surface 0.29 eV (31%) too low and the 3 recombinations 0.28 eV (22%) too high. In rev-vdW-DF2, 29 differences between them of over 0.2 eV (0.87 on average) were 58% off, and 86% had the right sign. So rev-vdW-DF2 missed our pass mark (0.2 eV and 25%, with differences under 50% off and 85% right in sign). RPBE met it. Trends between faces are barely tested. No measured case had a halogen, a precursor or a large ligand, or was on Mo or a silicide.", "A random 162 steps were searched again on PET-MAD alone, about three times as hard and from another seed. In rev-vdW-DF2 its top was over 0.1 eV lower (about 14% of a typical barrier) in 24, and that much higher in 11. Only 10 of the lower ones were converged saddles that lead to the products, and those were at most 0.5 eV lower.", "As a test of the program alone, VASP made r²SCAN+rVV10 single points on the same structures for 1099 steps of smaller fragments without spin. Its barriers differed from our DFT code's by a mean 0.004 eV (0.6% of their mean size), and by at most 0.03."], "outcome": "The top is a saddle that was converged on DFT's forces, with a negative curvature along its mode. DFT relaxations from its two sides gave the structures before and after it. Those could stop at 0.05 eV/Å, so either may be a shelf and no true minimum.", "top_above_the_reactants_eV": {"rev-vdW-DF2": 1.29, "r²SCAN+rVV10": 1.41, "optB88-vdW": 1.34, "RPBE": 1.31, "range": "0.12 eV, 9% of their mean size (0.12 eV without RPBE)"}, "reaction_energy_eV": {"rev-vdW-DF2": 0.15, "r²SCAN+rVV10": 0.24, "optB88-vdW": 0.16, "RPBE": -0.1, "range": "0.34 eV, 209% of their mean size (0.09 eV without RPBE)", "signs": "differ, but only by RPBE's"}, "rates": {"about": "By transition-state theory, at kT/h over the highest in free energy of the top and the two sides, with no tunnelling, diffusion or count of equivalent paths. Where two fragments meet, a constant is per site, and is to be multiplied by both coverages. The adsorbate's atoms vibrate harmonically on a rigid slab, with imaginary modes and those under 50 cm⁻¹ raised to that, which understates the entropy of what is loosely bound.", "°C": [200, 300, 400], "forward": {"rev-vdW-DF2_zero_point_change_to_the_top_eV": -0.15, "rev-vdW-DF2_prefactor_over_the_top_at_300_°C_per_s": "2.4e+12", "log10_rate_constant_per_s": {"rev-vdW-DF2": [0.2, 2.4, 3.9], "r²SCAN+rVV10": [-1.1, 1.3, 3.0], "optB88-vdW": [-0.3, 1.9, 3.5], "RPBE": [0.0, 2.2, 3.7], "range": [1.3, 1.1, 0.9], "range_without_RPBE": [1.3, 1.1, 0.9]}}, "backward": {"rev-vdW-DF2_zero_point_change_to_the_top_eV": -0.15, "rev-vdW-DF2_prefactor_over_the_top_at_300_°C_per_s": "9.4e+11", "log10_rate_constant_per_s": {"rev-vdW-DF2": [1.4, 3.2, 4.5], "r²SCAN+rVV10": [1.1, 3.0, 4.3], "optB88-vdW": [1.0, 2.9, 4.3], "RPBE": [-1.5, 0.9, 2.5], "range": [2.9, 2.3, 2.0], "range_without_RPBE": [0.4, 0.3, 0.2]}}}, "in_rev-vdW-DF2": {"apart": {"CH2C(O)O*": "C to 1 Rh; O to 1 Rh; O to 2 Rh", "O*": "O to 4 Rh", "CHC(O)O*": "C to 2 Rh; O to 2 Rh", "OH*": "O to 2 Rh"}, "along_the_path": {"before": {"eV_against_the_top_on_the_structures_mesh": -1.13, "parting_C1–H2_Å": 1.09, "forming_H2–O7_Å": 2.43, "bonded": "C to 1 Rh; O to 1 Rh; O to 2 Rh (×2)"}, "top": {"eV_against_the_top_on_the_structures_mesh": 0.0, "parting_C1–H2_Å": 1.5, "forming_H2–O7_Å": 1.16, "bonded": "C to 1 Rh (×2); O to 1 Rh; O to 2 Rh (×2)"}, "after": {"eV_against_the_top_on_the_structures_mesh": -0.27, "parting_C1–H2_Å": 2.36, "forming_H2–O7_Å": 0.98, "bonded": "C to 1 Rh (×2); O to 1 Rh; O to 2 Rh (×2)"}}, "at_the_top": {"bonds_to_the_slab_Å": {"C1–Rh(s)": [2.0], "C4–Rh(s)": [2.52], "O5–Rh(s)": [2.1], "O6–Rh(s)": [2.12, 2.15], "O7–Rh(s)": [2.01, 2.01]}, "own_bonds_Å": {"C1–H3": 1.1, "C1–C4": 1.45, "C4–O5": 1.29, "C4–O6": 1.34, "H2–O7": 1.16}, "bader_charge_e": -1.36, "bader_charges_e": {"C1": -0.28, "H2": 0.45, "H3": 0.08, "C4": 1.29, "O5": -1.04, "O6": -1.01, "O7": -0.86}, "work_function_eV": {"clean": 5.37, "with_it": 5.52}, "d_band_centre_of_the_bonded_atoms_when_clean_eV": -1.69, "largest_move_of_a_slab_atom_Å": 0.13, "wavenumbers_cm-1": "1214i 140 173 226 288 306 324 403 462 508 522 621 646 702 869 1010 1134 1174 1239 1311 3005", "structure_Å": "C1 0.00 0.00 1.97; H2 0.71 1.32 1.86; H3 -0.85 0.13 2.65; C4 0.63 -1.30 1.92; O5 -0.03 -2.40 2.12; O6 1.93 -1.38 1.61; O7 0.92 2.41 1.53; Rh(s) -0.44 -0.03 0.02; Rh(s) -0.45 -2.80 0.10; Rh(s) 2.38 -0.05 0.02; Rh(s) 2.35 -2.81 0.05; Rh(s) -0.45 2.66 0.08; Rh(s) 2.32 2.63 0.11"}}, "run_times": ["a search for a fragment's poses with the learned potential PET-MAD (86 atoms): 468 s on 16 vCPUs (AMD EPYC).", "a search for a step's saddles with the learned potential PET-MAD (87 atoms): 2,063 s on 16 vCPUs (Intel Xeon).", "rev-vdW-DF2 search for a saddle and its ends in our DFT code, with the learned potential PET-MAD choosing the steps (87 atoms): 931 s on 16 vCPUs (Intel Xeon).", "rev-vdW-DF2 relaxation of a slab in our DFT code (80 atoms): 67 s on 16 vCPUs (Intel Xeon).", "rev-vdW-DF2 single point on a slab in our DFT code, with a search for lower electronic states, 3 runs (80 to 87 atoms): 36 to 509 s each on 16 vCPUs (AMD EPYC).", "r²SCAN+rVV10 single point on a slab in our DFT code, with a search for lower electronic states, 2 runs (80 to 87 atoms): 157 to 274 s each on 16 vCPUs (AMD EPYC).", "optB88-vdW single point on a slab in our DFT code, with a search for lower electronic states, 2 runs (80 to 87 atoms): 91 to 129 s each on 16 vCPUs (Intel Xeon).", "RPBE single point on a slab in our DFT code, with a search for lower electronic states, 2 runs (80 to 87 atoms): 127 to 153 s each on 16 vCPUs (Intel Xeon).", "searches for saddles and their ends with a learned potential, and not DFT (87 atoms): 12 s on one shared H100.", "rev-vdW-DF2 force constants of an adsorbate by finite differences in our DFT code, 2 runs (87 atoms): 533 to 564 s each on 16 vCPUs (AMD EPYC, Intel Xeon)."]}